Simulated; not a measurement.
{"film": "Ru", "face": "Ru(0001)", "precursor": "Ru(Me-amd)2(CO)2", "co_reactants": ["B2H6"], "abbreviations": {"HMe-amd": "N,N'-dimethylacetamidine, C4H10N2", "Me-amd": "N,N'-dimethylacetamidinate, C4H9N2"}, "about": "A calculated cycle of thermal atomic layer deposition (ALD), in growth on one face of the film itself, so it says nothing of nucleation on another material. Its values are calculated, and use a measurement only where they say so. The precursor and the process may never have been tried, and volatility wasn't calculated. * marks an adsorbed species, (g) a gas and (s) a solid. Formulas show which atoms are joined, and no multiple bonds.", "caveat": "In rev-vdW-DF2's tests of this slab with Cl, CO and an adatom, a finer k-mesh than the energies' moved an energy of adsorption by up to 0.01 eV (0.5%), a wider cell (where the site was the same) by 0.01 eV (0.6%), and more held layers by 0.07 eV (3.3%), where the percentages are of those energies' mean size.", "series": ["Thermal ALD on Ru(0001) with B2H6, in which the metal's precursor changes", "Thermal ALD on Ru(0001) from Ru(Me-amd)2(CO)2, in which the co-reactant changes", "Thermal ALD from Ru(Me-amd)2(CO)2 and B2H6, in which the film or its face changes"], "conditions": "Ru(Me-amd)2(CO)2 at 10 Pa for 2 s, then B2H6 at 100 Pa for 10 s, each followed by 5 s in vacuum. Single BH3 units are in equilibrium with larger molecules, which are taken to land as such units with no barrier.", "method": {"slab": "The slab was cut from the crystal at rev-vdW-DF2's lattice (a = 2.711, c = 4.276 Å), and is 6.4 Å thick, with its lowest 50% of atoms held.", "dft": "Plane-wave PAW DFT in our DFT code. Each adsorbed fragment and each step was calculated alone on a slab about 11 to 14 Å wide. Learned potentials proposed poses and paths, and rev-vdW-DF2 gave the structures and the adsorbates' harmonic vibrations. r²SCAN+rVV10, optB88-vdW and RPBE are single points on those. optB88-vdW is close kin to rev-vdW-DF2, so their agreement shows little. RPBE has no dispersion, and can leave a molecule unbound on those structures, which acts as a false barrier to its landing, so its kinetics means little for bulky precursors.", "network": "The steps were listed by rule: the loss of each ligand, the scissions of small fragments, chosen transfers of H and of ligands, and the ways to volatile products. A step outside that list may be faster. A metal complex or silane that any of our cycles doses is taken only in the pose in which it lands, even where a step makes it on the face. Some have a form that is lower by 0.2 to about 2 eV, so such a step can be far too slow. A larger ligand breaks down only by the one or two routes that a rough search with the learned potential PET-MAD found easiest, and takes H in one order. That choice matters: for one Ru precursor, adding other cycles' carbon fragments cut the growth 7 to 600 times, and the precursor's own deposition thousands of times.", "rates": "Harmonic transition-state theory, on the adsorbates' own modes less a saddle's lowest, with those under 50 cm⁻¹ raised to that, and ideal gases with their full entropy. There's no tunnelling, and equivalent paths count once. Diffusion and a molecule's landing in its adsorbed state are assumed to have no barrier. An atom joins or leaves a solid, with no barrier, as a bare adatom. On a flat face a lone one usually lies well above the solid, so the last ligand may leave more easily at a real step or island. A metal atom can also do so with one of the face's O, as at a kink, and in a further run with one halogen. Either can give etching, which may or may not be real. Where DFT's layers of a compound film's own elements, or of Al or Zn, gather into islands, atoms also pass straight between those and the solids, which can speed etching as well as growth, though a step's values are a lone adatom's. Other atoms first have to leave theirs.", "simulation": "Our own mean-field rate equations, with 15 sites a nm² and nothing fitted to measurements, ran from the clean face for up to 100 cycles. Residues can go on building up for thousands, so even a growth that isn't marked as still changing may later fall, or stop. By-products never return, one with a metal, Si or B but no C or H leaves no faster than its vapour pressure in that functional allows (where it isn't also a reactant, and the calculated solids and 100 Pa of O2 can make it up; RPBE's is often many powers of ten above the others', and can give false etching), and the face keeps its structure. In a cycle, residues stay on top and block the face, and a solid that their chemical potentials favour is only noted. The precursor was also run by itself, on the steps that all its cycles on this face share, and once more with its metal's carbides, nitrides, oxides and phosphides free to grow and one atomic layer of the film within reach. Any carbon of its own can also become graphite, with no barrier, in a third such run, and in no other. In those three its own O, and its N except on a nitride, are crowded as its other fragments are. No other solid has a surface of its own, so the model can miss the growth of an oxide that ends a real window. The cycles ended sooner only where they repeated exactly, or were very slow to integrate. Any others are marked as still changing if their deposit varied by over 5% plus 0.005 atoms a nm² in the last 30, unless they swing. A swing's mean can depend on the time steps. Si or B that nothing takes up stays adsorbed, so its dose limits itself by assumption. Bare foreign adatoms that are under 1e-20 a site name no solid, unless the face also holds islands of them, or bare carbon chains.", "crowding": "A fragment's binding weakens as in DFT's layers of it, or of one with the same two or more atoms other than H, and steeply beyond the densest, which a small cell can make too sharp for a large ligand. Any other, and NH3, is raised by the layer's spreading pressure times its van der Waals footprint, and if it's volatile by at most its binding. Any attraction in DFT's layers is left out, unless single atoms gather into islands. A gas with a calculated vapour pressure counts as volatile above 1e-4 Pa, a sharp switch that can itself start or stop the growth. Only this cycle's own layers lend their curves, so another cycle on this face may crowd the same fragment differently. A molecule that may lie on top of the layer takes almost no room, so one that evaporates slowly can pile up past a layer. A metal complex's saddle is raised as its reactants are, and any other by the mean of its two sides. There are no hydrogen bonds between unlike species, so NH3 and H2O are hindered too much. In 5678 of our rev-vdW-DF2 calculations of a fragment or a saddle in a layer of another, made after this rule was chosen, the mean rise was 0.52 eV, and 0.80 eV by this rule, whose mean error was 0.50 eV (77% of the rises' mean size). 40% of those layers were of O, CO, Cl or F, and 75% on pure metals. A full layer can jam, since a step's products need their whole size in it, which can give a false lack of growth. Growth can be very sensitive to those sizes: making one residue 7% smaller cut one cycle's a hundredfold, and giving fragments that differ only in H their own sizes, in place of one, moved some onsets by over 200 K, in several functionals alike. The model also assumes that H crowds only H, that bare metal atoms crowd only each other, that a co-reactant's own O, N, halogen, Si, B, Al or Zn species crowd only each other (but for O beside a halide or oxide precursor), and that all the rest crowd each other. In DFT's layers those groups do crowd each other. The assumption stands in for a real layer's defects and for reactions on top of it, so the groups' amounts can add up to more than a real face holds. One further run has a single group. Where a layer was calculated in two cells, and its lone fragment binds more strongly in the wider one than in the narrower, that gain counts as part of the crowding here, also for the fragments that take its curve, and so isn't in the printed steps. B with one or two H or halogens and no layer of its own is assumed to be crowded as B is, since by its footprint a full layer of B could never leave."}, "checks_against_measurements": ["This model missed our pass mark against published processes (70% of each outcome right, and temperatures within 50 K, better than guessing their median and 75% in order). So did an earlier version, whose cases guided its changes. It ran at its own doses, on flat faces, and is fitted to no case, but wasn't built blind to any. Growth counted, self-limited or not, at any temperature that the paper tried, unless one foreign solid stayed favoured. The figures are rev-vdW-DF2's. Its new cases are too few for a pass. Of 6 processes that grew the metal, it grew it in 3, but all of those are just old cases with one more dose. In 6 that grew an oxide or a nitride, it grew no metal, but nothing else either. For 7 precursors, its temperatures of decomposition were a mean 219 K from the published ones (42% of the absolute temperature; +162 K with its sign), or 120 K (23%; +40 K) if their carbon can become graphite, against 85 K for guessing their median. Many of the published ones are only upper bounds, and one is disputed. On the old cases, which are no test of the changes, it grew the metal in 19 of the 24 that did (RPBE in 4, and rev-vdW-DF2 in 2 if every adsorbate crowds every other), and wrongly in 3 of the 11 that didn't. It was off by 78 K (16%; +58 K) in 18 lowest reported temperatures of growth, against 47 K for guessing, and by 267 K (50%; +255 K) in 8 of decomposition, or 126 K (24%; +37 K) with graphite, against 86 K. Temperatures outside 50 to 650 °C count as those ends, and without graphite 9 of the 15 precursors didn't decompose below 650 °C. Most of the processes that grew the metal burn the ligands of Ru, Rh or Ir, and none confirms the model's growth from a chloride, or of a silicide or an aluminide.", "Against the tabulated enthalpies of 26 whole reactions of 12 precursors (halides, carbonyls and RuO₄), for each molecule of precursor, the mean absolute error was 1.57 eV (47% of the mean size) in rev-vdW-DF2, 1.59 (47%) in r²SCAN+rVV10, 1.94 (57%) in optB88-vdW and 1.76 (52%) in RPBE. Every one was too far uphill in every method, so the methods' spread doesn't show this error. VASP repeated three of them in all but RPBE, and was a further 0.05 to 0.36 eV uphill (2% to 13% of the error). In rev-vdW-DF2, 93 differences between them of over 0.3 eV (5.1 on average) were 15% off, and 95% had the right sign. So rev-vdW-DF2 missed our pass mark (0.5 eV and 15%). For 3 that burn two precursors' ligands, the mean absolute error was 5.53 eV (8.9% of the mean size) in rev-vdW-DF2, 4.46 (7.1%) in r²SCAN+rVV10, 5.67 (9.1%) in optB88-vdW and 4.88 (7.8%) in RPBE. So rev-vdW-DF2 missed our pass mark (the same).", "Against 15 barriers of small molecules on Ru, Rh, Ir and NiAl, derived from measurements (three are those of functionals that match molecular beams, one of them RPBE), the mean absolute error was 0.41 eV (46% of the mean size) in rev-vdW-DF2, 0.50 (55%) in r²SCAN+rVV10, 0.35 (39%) in optB88-vdW and 0.16 (18%) in RPBE. On average rev-vdW-DF2 put the 7 from the gas 0.56 eV (77%) too low, the 5 splittings on the surface 0.29 eV (31%) too low and the 3 recombinations 0.28 eV (22%) too high. In rev-vdW-DF2, 29 differences between them of over 0.2 eV (0.87 on average) were 58% off, and 86% had the right sign. So rev-vdW-DF2 missed our pass mark (0.2 eV and 25%, with differences under 50% off and 85% right in sign). RPBE met it. Trends between faces are barely tested. No measured case had a halogen, a precursor or a large ligand, or was on Mo or a silicide.", "Against 9 binding energies of H, O and small molecules on Ru, Rh and Ir, derived from measurements, the mean absolute error was 0.33 eV (29% of the mean size) in rev-vdW-DF2, 0.49 (43%) in r²SCAN+rVV10, 0.33 (29%) in optB88-vdW and 0.29 (25%) in RPBE. In rev-vdW-DF2, all of them were too strong. RPBE's error is mostly that of NH₃ and two alkanes, which it binds too weakly or not at all. In rev-vdW-DF2, 7 differences between them of over 0.2 eV (0.61 on average) were 25% off, and 100% had the right sign. So rev-vdW-DF2 missed our pass mark (0.2 eV and 25%, with differences under 50% off and 85% right in sign). Trends between faces are barely tested. No measured case had a halogen, a precursor or a large ligand, or was on Mo or a compound."], "this_network": {"fragments": 90, "steps": {"with a saddle": 137, "with no saddle on their lowest proposed path": 3, "with an estimated top": 1}, "layers": 19}, "how_steps_are_given": "Each functional's list is the reaction energy and the barrier (electronic, in eV), and log10 of the rate constant per second at 200, 300 and 400 °C. All are for the bare face, and count from reactants that lie apart, so crowding changes them. A rate is the constant times each reactant's coverage, and a landing's is for one site at its dose's pressure. The bonds and the prefactor are rev-vdW-DF2's, and the prefactor goes with the electronic barrier at 300 °C. The lists of fastest steps rank only scissions, chosen transfers and desorption, and not additions or most other reverse steps, which may be faster.", "cycle": {"simulation": "rev-vdW-DF2's at 400 °C", "outcome": "no growth of Ru, with solid B favoured", "route": "A closed route for one unit of film, which doesn't run at any useful rate. It's pieced together from the commonest steps in any of that simulation's cycles, with a preference for taking up a co-reactant and for ordinary by-products.", "net": {"reaction": "Ru(Me-amd)2(CO)2(g) + 2 BH3(g) → Ru(s) + 2 BH2N(C(CH3)(NCH3))(CH3)(g) + 2 CO(g) + H2(g)", "electronic energy, and free energy at 200, 300 and 400 °C with each gas at 1 bar, in eV": {"rev-vdW-DF2": [-1.46, -2.79, -3.04, -3.3], "r²SCAN+rVV10": [-1.22, -2.55, -2.81, -3.06], "optB88-vdW": [-1.24, -2.57, -2.82, -3.08], "RPBE": [-1.71, -3.03, -3.29, -3.54]}, "agreement": "The functionals agree on the sign at 300 °C, where they differ by up to 0.48 eV, or 16% of its mean size.", "by_other_methods": {"about": "Enthalpy at 298 K, partly from measurement. The gases and the solid's free atoms are in each method, in Gaussians, with rev-vdW-DF2's vibrations. The atoms condense by their elements' measured enthalpies of sublimation (CRC Handbook, 2000), and a compound forms from its elements in rev-vdW-DF2. It has no spin–orbit coupling, whose lowering of a heavy atom would put deposition further downhill. No rate or simulation uses it. Against the tabulated enthalpies of 12 reductions of gaseous halides and oxides by H₂, the mean absolute error was 0.46 eV (20% of the mean size) in ωB97M-V, 0.55 (23%) in ωB97M(2) and 0.35 (15%) in CCSD(T). So ωB97M-V missed our pass mark (0.5 eV and 15%). On the 26 reactions by which the slabs' methods were checked, the mean absolute error was 0.72 eV (21% of the mean size) in ωB97M-V, 0.85 (25%) in ωB97M(2) and 0.32 (9.4%) in CCSD(T). On the 3 that burn ligands, the mean absolute error was 1.68 eV (2.7% of the mean size) in ωB97M-V, 1.68 (2.7%) in ωB97M(2) and 0.32 (2.1%) in CCSD(T) (on the 1 that gave a value). No scored case had Rh or Ir.", "enthalpy_at_25_°C_eV": {"CCSD(T)": -1.79, "ωB97M-V": -2.43, "ωB97M(2)": -1.59}}}, "doses": [{"dose": "Ru(Me-amd)2(CO)2", "sum": "Ru(Me-amd)2(CO)2(g) + 4 CHC* + 2 B* → Ru(s) + 2 BH2N(C(CH3)(NCH3))(CH3)(g) + 2 CO(g) + 4 C2*", "steps": [{"step": "Ru(Me-amd)2(CO)2(g) → Ru(Me-amd)2(CO)2*", "rev-vdW-DF2": [-4.72, 0.0, 3.6, 3.6, 3.6], "r²SCAN+rVV10": [-5.53, 0.0, 3.6, 3.6, 3.6], "optB88-vdW": [-4.61, 0.0, 3.6, 3.6, 3.6], "RPBE": [-0.78, 0.0, 0.0, -1.4, -2.3]}, {"step": "Ru(Me-amd)2(CO)2* → Ru(Me-amd)(CO)2* + Me-amd*", "note": "Its top is the highest of several saddles.", "rev-vdW-DF2": [-0.67, 0.33, 10.3, 10.9, 11.4], "r²SCAN+rVV10": [-0.61, 0.4, 9.6, 10.3, 10.9], "optB88-vdW": [-0.58, 0.22, 11.4, 11.9, 12.2], "RPBE": [-0.78, 0.0, 13.0, 13.1, 13.1], "bonds_at_the_saddle": "Ru–N 2.71 Å", "log10_prefactor": 13.8}, {"step": "Ru(Me-amd)(CO)2* → Ru(Me-amd)(CO)* + CO*", "rev-vdW-DF2": [0.04, 0.51, 7.8, 8.8, 9.5], "r²SCAN+rVV10": [0.01, 0.49, 8.0, 9.0, 9.6], "optB88-vdW": [-0.08, 0.45, 8.4, 9.3, 9.9], "RPBE": [-0.53, 0.31, 9.9, 10.5, 10.9], "bonds_at_the_saddle": "Ru–O 2.88 Å", "log10_prefactor": 13.2}, {"step": "Ru(Me-amd)(CO)* → Ru(CO)* + Me-amd*", "rev-vdW-DF2": [0.25, 0.49, 8.0, 8.9, 9.6], "r²SCAN+rVV10": [0.22, 0.5, 7.9, 8.8, 9.4], "optB88-vdW": [0.31, 0.5, 8.0, 8.9, 9.5], "RPBE": [0.23, 0.44, 8.6, 9.4, 9.9], "bonds_at_the_saddle": "Ru–N 3.60 Å", "log10_prefactor": 13.2}, {"step": "Ru(CO)* → Ru* + CO*", "rev-vdW-DF2": [-0.19, 0.27, 10.0, 10.5, 10.9], "r²SCAN+rVV10": [-0.21, 0.27, 9.9, 10.5, 10.8], "optB88-vdW": [-0.22, 0.26, 10.1, 10.5, 10.9], "RPBE": [-0.22, 0.31, 9.6, 10.2, 10.6], "bonds_at_the_saddle": "Ru–C 2.84 Å", "log10_prefactor": 12.9}, {"step": "CHC* → C2* + H*", "times": "4", "rev-vdW-DF2": [0.48, 1.31, 0.7, 2.9, 4.5], "r²SCAN+rVV10": [0.42, 1.31, 0.7, 2.9, 4.5], "optB88-vdW": [0.52, 1.35, 0.3, 2.6, 4.2], "RPBE": [0.55, 1.37, 0.0, 2.4, 4.0], "bonds_at_the_saddle": "C–H 1.60 Å", "log10_prefactor": 14.4}, {"step": "CO* → CO(g)", "times": "2", "rev-vdW-DF2": [2.03, 2.03, -5.3, -1.7, 0.8], "r²SCAN+rVV10": [2.22, 2.22, -7.3, -3.4, -0.6], "optB88-vdW": [1.99, 1.99, -4.8, -1.3, 1.1], "RPBE": [1.65, 1.65, -1.2, 1.7, 3.7], "log10_prefactor": 16.2}, {"step": "B* + H* → BH*", "times": "2", "rev-vdW-DF2": [0.09, 0.38, 9.4, 10.1, 10.6], "r²SCAN+rVV10": [0.19, 0.4, 9.2, 9.9, 10.5], "optB88-vdW": [0.0, 0.36, 9.5, 10.2, 10.7], "RPBE": [-0.02, 0.35, 9.6, 10.3, 10.8], "bonds_at_the_saddle": "B–H 1.97 Å", "log10_prefactor": 13.4}, {"step": "BH* + H* → BH2*", "times": "2", "rev-vdW-DF2": [0.04, 0.22, 11.0, 11.4, 11.7], "r²SCAN+rVV10": [0.01, 0.24, 10.8, 11.3, 11.6], "optB88-vdW": [0.07, 0.21, 11.1, 11.5, 11.9], "RPBE": [0.07, 0.2, 11.3, 11.6, 11.8], "bonds_at_the_saddle": "B–H 2.13 Å", "log10_prefactor": 13.4}, {"step": "Me-amd* + BH2* → BH2N(C(CH3)(NCH3))(CH3)*", "times": "2", "rev-vdW-DF2": [-0.61, 0.35, 8.6, 9.3, 9.8], "r²SCAN+rVV10": [-0.54, 0.4, 8.1, 8.8, 9.4], "optB88-vdW": [-0.55, 0.31, 9.0, 9.6, 10.0], "RPBE": [-0.4, 0.3, 9.1, 9.7, 10.1], "bonds_at_the_saddle": "B–N 2.51 Å", "log10_prefactor": 12.3}, {"step": "BH2N(C(CH3)(NCH3))(CH3)* → BH2N(C(CH3)(NCH3))(CH3)(g)", "times": "2", "rev-vdW-DF2": [3.47, 3.47, -16.6, -10.1, -5.6], "r²SCAN+rVV10": [4.02, 4.02, -22.4, -14.9, -9.7], "optB88-vdW": [3.26, 3.26, -14.4, -8.3, -4.0], "RPBE": [1.33, 1.33, 6.2, 8.7, 10.4], "log10_prefactor": 20.4}, {"step": "Ru* → Ru(s)", "reaction_energy_eV": {"rev-vdW-DF2": -1.34, "r²SCAN+rVV10": -1.37, "optB88-vdW": -1.26, "RPBE": -1.24}}]}, {"dose": "B2H6", "sum": "2 BH3(g) + 4 C2* → H2(g) + 4 CHC* + 2 B*", "steps": [{"step": "BH3(g) → BH3*", "times": "2", "rev-vdW-DF2": [-3.0, 0.0, 0.8, 2.4, 3.6], "r²SCAN+rVV10": [-3.34, 0.0, 0.1, 1.9, 3.2], "optB88-vdW": [-2.76, 0.0, 1.4, 2.9, 4.0], "RPBE": [-2.37, 0.0, 1.3, 2.9, 4.0]}, {"step": "BH3* → BH2* + H*", "times": "2", "rev-vdW-DF2": [0.08, 0.31, 11.0, 11.5, 11.8], "r²SCAN+rVV10": [0.05, 0.28, 11.2, 11.7, 12.0], "optB88-vdW": [0.11, 0.32, 10.8, 11.3, 11.7], "RPBE": [0.12, 0.33, 10.7, 11.2, 11.6], "bonds_at_the_saddle": "B–H 2.18 Å", "log10_prefactor": 14.1}, {"step": "BH2* → BH* + H*", "times": "2", "rev-vdW-DF2": [-0.04, 0.19, 12.2, 12.5, 12.8], "r²SCAN+rVV10": [-0.01, 0.23, 11.8, 12.2, 12.5], "optB88-vdW": [-0.07, 0.14, 12.7, 12.9, 13.1], "RPBE": [-0.07, 0.12, 12.9, 13.1, 13.1], "bonds_at_the_saddle": "B–H 2.13 Å", "log10_prefactor": 14.2}, {"step": "BH* → B* + H*", "times": "2", "rev-vdW-DF2": [-0.09, 0.29, 10.3, 10.7, 11.1], "r²SCAN+rVV10": [-0.19, 0.2, 11.2, 11.5, 11.7], "optB88-vdW": [0.0, 0.36, 9.5, 10.1, 10.5], "RPBE": [0.02, 0.38, 9.3, 9.9, 10.4], "bonds_at_the_saddle": "B–H 1.97 Å", "log10_prefactor": 13.3}, {"step": "C2* + H* → CHC*", "times": "4", "rev-vdW-DF2": [-0.48, 0.82, 4.7, 6.3, 7.4], "r²SCAN+rVV10": [-0.42, 0.89, 4.1, 5.7, 6.9], "optB88-vdW": [-0.52, 0.83, 4.7, 6.3, 7.3], "RPBE": [-0.55, 0.82, 4.8, 6.3, 7.4], "bonds_at_the_saddle": "C–H 1.60 Å", "log10_prefactor": 13.5}, {"step": "2 H* → H2*, with no saddle by assumption", "note": "Many starts of H2* fell apart as they relaxed on the learned potential PET-MAD, so the simulation lets it split and rejoin with no saddle, beside any path that has one. DFT didn't test that.", "reaction_energy_eV": {"rev-vdW-DF2": 0.71, "r²SCAN+rVV10": 0.77, "optB88-vdW": 0.67, "RPBE": 0.66}}, {"step": "H2* → H2(g)", "rev-vdW-DF2": [0.52, 0.52, 9.1, 9.9, 10.5], "r²SCAN+rVV10": [0.69, 0.69, 7.3, 8.5, 9.3], "optB88-vdW": [0.44, 0.44, 9.9, 10.6, 11.1], "RPBE": [0.28, 0.28, 11.6, 12.0, 12.3], "log10_prefactor": 14.5}]}]}, "competing_reactions": {"fastest_steps_of_each_reactant_and_ligand": {"Ru(Me-amd)2(CO)2*": [{"step": "Ru(Me-amd)2(CO)2* → Ru(Me-amd)(CO)2* + Me-amd*", "values": "as above"}, {"step": "Ru(Me-amd)2(CO)2* → Ru(Me-amd)2(CO)* + CO*", "rev-vdW-DF2": [-0.34, 0.25, 10.2, 10.6, 10.9], "r²SCAN+rVV10": [-0.25, 0.33, 9.3, 9.9, 10.3], "optB88-vdW": [-0.28, 0.25, 10.2, 10.6, 10.9], "RPBE": [-0.29, 0.36, 9.1, 9.7, 10.1], "bonds_at_the_saddle": "Ru–C 2.19 Å", "log10_prefactor": 12.8}, {"step": "Ru(Me-amd)2(CO)2* → Ru(CH3NC(CH3)NCH2)(Me-amd)(CO)2* + H*", "rev-vdW-DF2": [-0.48, 0.41, 9.9, 10.5, 10.9], "r²SCAN+rVV10": [-0.49, 0.45, 9.4, 10.1, 10.6], "optB88-vdW": [-0.4, 0.49, 9.0, 9.7, 10.3], "RPBE": [-0.42, 0.46, 9.3, 10.0, 10.5], "bonds_at_the_saddle": "C–H 1.45 Å", "log10_prefactor": 14.1}, {"step": "Ru(Me-amd)2(CO)2* → Ru(Me-amd)2(CO)2(g)", "rev-vdW-DF2": [4.72, 4.72, -25.3, -16.6, -10.4], "r²SCAN+rVV10": [5.53, 5.53, -33.9, -23.7, -16.5], "optB88-vdW": [4.61, 4.61, -24.2, -15.6, -9.6], "RPBE": [0.78, 0.78, 13.0, 13.1, 13.1], "log10_prefactor": 24.9}], "BH3*": [{"step": "BH3* → BH2* + H*", "values": "as above"}, {"step": "BH3* → BH3(g)", "rev-vdW-DF2": [3.0, 3.0, -15.0, -9.5, -5.6], "r²SCAN+rVV10": [3.34, 3.34, -18.6, -12.4, -8.1], "optB88-vdW": [2.76, 2.76, -12.5, -7.4, -3.8], "RPBE": [2.37, 2.37, -8.3, -3.9, -0.8], "log10_prefactor": 16.9}], "Me-amd*": [{"step": "Me-amd* → CH3NC(CH3)NCH2* + H*", "rev-vdW-DF2": [-0.42, 0.44, 10.0, 10.6, 11.1], "r²SCAN+rVV10": [-0.42, 0.48, 9.7, 10.3, 10.8], "optB88-vdW": [-0.33, 0.54, 9.0, 9.8, 10.4], "RPBE": [-0.32, 0.51, 9.3, 10.0, 10.5], "bonds_at_the_saddle": "C–H 1.50 Å", "log10_prefactor": 14.5}], "CO*": [{"step": "CO* → CO(g)", "values": "as above"}, {"step": "CO* → C* + O*", "rev-vdW-DF2": [-0.25, 2.03, -8.7, -5.1, -2.5], "r²SCAN+rVV10": [-0.44, 2.07, -9.1, -5.4, -2.8], "optB88-vdW": [-0.18, 2.13, -9.8, -5.9, -3.2], "RPBE": [0.21, 2.42, -12.9, -8.5, -5.4], "bonds_at_the_saddle": "C–O 1.77 Å", "log10_prefactor": 12.8}]}, "the_precursor_alone": {"about": "One dose and purge of the precursor on the clean face at 400 °C, in rev-vdW-DF2's simulation.", "gases_given_off_less_taken_up_per_nm2": {"H2(g)": 21, "HCN(g)": 12, "CO(g)": 6.1, "Ru(Me-amd)2(CO)2(g)": -3.0, "C2H2(g)": 0.016}, "left_on_each_nm2": {"C2*": 5.8, "C*": 0.15, "CHC*": 0.15, "CH*": 0.098}, "one_of_its_routes": "Ru(Me-amd)2(CO)2(g) → Ru(s) + 4 HCN(g) + 2 CO(g) + 7 H2(g) + 2 C2*", "steps": [{"step": "Ru(Me-amd)2(CO)2(g) → Ru(Me-amd)2(CO)2*", "values": "as above"}, {"step": "Ru(Me-amd)2(CO)2* → Ru(Me-amd)(CO)2* + Me-amd*", "values": "as above"}, {"step": "Ru(Me-amd)(CO)2* → Ru(Me-amd)(CO)* + CO*", "values": "as above"}, {"step": "Ru(Me-amd)(CO)* → Ru(CO)* + Me-amd*", "values": "as above"}, {"step": "Me-amd* → CH3NC(CH3)NCH2* + H*", "times": "2", "values": "as above"}, {"step": "CH3NC(CH3)NCH2* → CH3NC(CH3)NCH* + H*", "times": "2", "rev-vdW-DF2": [-0.17, 0.47, 9.4, 10.0, 10.5], "r²SCAN+rVV10": [-0.23, 0.43, 9.7, 10.3, 10.8], "optB88-vdW": [-0.07, 0.56, 8.4, 9.2, 9.8], "RPBE": [-0.11, 0.51, 8.9, 9.7, 10.2], "bonds_at_the_saddle": "C–H 1.53 Å", "log10_prefactor": 14.1}, {"step": "CH3NC(CH3)NCH* → CH3NC(CH3)NC* + H*", "times": "2", "rev-vdW-DF2": [-0.12, 0.59, 8.0, 8.8, 9.5], "r²SCAN+rVV10": [-0.23, 0.51, 8.7, 9.5, 10.0], "optB88-vdW": [-0.08, 0.63, 7.4, 8.4, 9.1], "RPBE": [-0.24, 0.55, 8.4, 9.2, 9.7], "bonds_at_the_saddle": "C–H 1.45 Å", "log10_prefactor": 14.0}, {"step": "CH3NC(CH3)NC* → CH2NC(CH3)NC* + H*", "times": "2", "rev-vdW-DF2": [-0.36, 0.4, 10.1, 10.6, 10.9], "r²SCAN+rVV10": [-0.37, 0.43, 9.8, 10.3, 10.7], "optB88-vdW": [-0.26, 0.5, 9.0, 9.7, 10.2], "RPBE": [-0.19, 0.55, 8.5, 9.3, 9.8], "bonds_at_the_saddle": "C–H 1.55 Å", "log10_prefactor": 14.1}, {"step": "CH2NC(CH3)NC* → CHNC(CH3)NC* + H*", "times": "2", "rev-vdW-DF2": [-0.36, 0.27, 11.5, 11.8, 12.0], "r²SCAN+rVV10": [-0.37, 0.27, 11.5, 11.8, 12.0], "optB88-vdW": [-0.26, 0.36, 10.5, 10.9, 11.3], "RPBE": [-0.25, 0.36, 10.5, 11.0, 11.3], "bonds_at_the_saddle": "C–H 1.59 Å", "log10_prefactor": 14.1}, {"step": "CHNC(CH3)NC* → CNC(CH3)NC* + H*", "times": "2", "rev-vdW-DF2": [-0.25, 0.38, 10.2, 10.7, 11.0], "r²SCAN+rVV10": [-0.33, 0.17, 12.4, 12.5, 12.6], "optB88-vdW": [-0.22, 0.47, 9.2, 9.8, 10.3], "RPBE": [-0.37, 0.57, 8.1, 8.9, 9.6], "bonds_at_the_saddle": "C–H 1.50 Å", "log10_prefactor": 14.0}, {"step": "CNC(CH3)NC* → CNC(CH2)NC* + H*", "times": "2", "rev-vdW-DF2": [0.04, 0.83, 4.1, 5.4, 6.3], "r²SCAN+rVV10": [-0.16, 0.68, 5.8, 6.7, 7.5], "optB88-vdW": [0.24, 1.04, 2.0, 3.6, 4.8], "RPBE": [0.69, 1.44, -2.3, 0.1, 1.8], "bonds_at_the_saddle": "C–H 1.53 Å", "log10_prefactor": 12.7}, {"step": "CNC(CH2)NC* → CH2CNC* + CN*", "times": "2", "rev-vdW-DF2": [0.17, 1.08, 2.7, 4.6, 6.0], "r²SCAN+rVV10": [0.11, 1.14, 2.1, 4.1, 5.6], "optB88-vdW": [0.14, 1.07, 2.8, 4.7, 6.1], "RPBE": [0.07, 1.06, 2.9, 4.8, 6.2], "bonds_at_the_saddle": "N–C 2.01 Å", "log10_prefactor": 14.1}, {"step": "CH2CNC* → CH2C* + CN*", "times": "2", "rev-vdW-DF2": [-0.73, 0.45, 9.0, 9.8, 10.4], "r²SCAN+rVV10": [-0.88, 0.46, 8.9, 9.7, 10.3], "optB88-vdW": [-0.78, 0.44, 9.1, 9.9, 10.4], "RPBE": [-0.82, 0.43, 9.2, 10.0, 10.5], "bonds_at_the_saddle": "N–C 1.83 Å", "log10_prefactor": 13.8}, {"step": "Ru(CO)* → Ru* + CO*", "values": "as above"}, {"step": "CH2C* → CHC* + H*", "times": "2", "rev-vdW-DF2": [-0.1, 0.81, 6.2, 7.5, 8.4], "r²SCAN+rVV10": [-0.18, 0.77, 6.6, 7.8, 8.7], "optB88-vdW": [0.03, 0.94, 4.8, 6.3, 7.4], "RPBE": [0.05, 0.93, 4.9, 6.4, 7.4], "bonds_at_the_saddle": "C–H 1.48 Å", "log10_prefactor": 14.6}, {"step": "CHC* → C2* + H*", "times": "2", "values": "as above"}, {"step": "CN* + H* → HCN*", "times": "4", "rev-vdW-DF2": [0.1, 0.85, 4.3, 5.9, 7.0], "r²SCAN+rVV10": [0.2, 0.9, 3.7, 5.4, 6.6], "optB88-vdW": [0.11, 0.86, 4.2, 5.8, 6.9], "RPBE": [0.16, 0.84, 4.4, 6.0, 7.1], "bonds_at_the_saddle": "C–H 1.47 Å", "log10_prefactor": 13.4}, {"step": "HCN* → HCN(g)", "times": "4", "rev-vdW-DF2": [2.05, 2.05, -4.6, -0.9, 1.7], "r²SCAN+rVV10": [2.3, 2.3, -7.3, -3.1, -0.2], "optB88-vdW": [1.86, 1.86, -2.7, 0.7, 3.1], "RPBE": [1.21, 1.21, 4.3, 6.4, 8.0], "log10_prefactor": 17.1}, {"step": "CO* → CO(g)", "times": "2", "values": "as above"}, {"step": "2 H* → H2*, with no saddle by assumption", "times": "7", "values": "as above"}, {"step": "H2* → H2(g)", "times": "7", "values": "as above"}, {"step": "Ru* → Ru(s)", "values": "as above"}]}, "by_thermodynamics": {"about": "Each reactant's most favourable overall reaction by itself or with the film, whatever its rate, among the calculated solids and this network's gases, by rev-vdW-DF2's free energy at 300 °C.", "Ru(Me-amd)2(CO)2": {"reaction": "Ru(Me-amd)2(CO)2(g) → Ru(s) + 9/2 C(s) + CO2(g) + 2 N2(g) + 9/2 CH4(g)", "electronic energy, and free energy at 200, 300 and 400 °C with each gas at 1 bar, in eV": {"rev-vdW-DF2": [-3.36, -7.7, -8.5, -9.28], "r²SCAN+rVV10": [-3.4, -7.74, -8.54, -9.33], "optB88-vdW": [-3.38, -7.72, -8.52, -9.3], "RPBE": [-4.24, -8.58, -9.38, -10.17]}, "agreement": "The functionals agree on the sign at 300 °C, where they differ by up to 0.88 eV, or 10% of its mean size."}, "B2H6": {"reaction": "2 Ru(s) + B2H6(g) → 2 RuB(s) + 3 H2(g)", "electronic energy, and free energy at 200, 300 and 400 °C with each gas at 1 bar, in eV": {"rev-vdW-DF2": [-1.41, -2.73, -2.93, -3.14], "r²SCAN+rVV10": [-1.36, -2.68, -2.88, -3.09], "optB88-vdW": [-1.14, -2.46, -2.66, -2.87], "RPBE": [-1.03, -2.35, -2.55, -2.76]}, "agreement": "The functionals agree on the sign at 300 °C, where they differ by up to 0.38 eV, or 14% of its mean size."}}, "decomposition_in_the_gas": {"method": "Single points in Gaussian bases in our DFT code, on PBE0-D3(BJ) structures, for the single steps that a search with the learned potential OrbMol-v2 found likeliest. Saddles have transition-state theory's rates, and bonds that break without one a ceiling, from rejoining at every collision. The rates are for 10 Pa of the vapour in 100 Pa of N2, and are forward ones alone, so less is lost where the products rejoin. Surfaces, chains and routes of several steps aren't counted, and can be far faster. Against 5 measured rates of silanes' and aluminium alkyls' eliminations at high pressure, the rates were off by a mean factor of 18.1 in ωB97M-V, 19.8 in PBE0-D3(BJ) and 86.0 in r²SCAN-D4. As free-energy barriers, in ωB97M-V, 8 differences between them of over 0.2 eV (0.68 on average) were 29% off, and 100% had the right sign. So ωB97M-V missed our pass mark (tenfold, with differences under 50% off and 85% right in sign). No transition metal's rate was checked, nor the slowing at low pressure. These rates aren't in the simulation.", "Ru(Me-amd)2(CO)2": {"fastest_at_400_°C": "Ru(Me-amd)2(CO)2 → Ru(Me-amd)2(CO) + CO", "log10 of a ceiling on the calculated channels' forward rate per second at 200, 300 and 400 °C": {"ωB97M-V": [0.5, 3.6, 5.7], "PBE0-D3(BJ)": [-1.7, 1.6, 4.0], "r²SCAN-D4": [-1.7, 2.1, 3.8], "ωB97M(2)": [-1.5, 2.0, 4.4], "CCSD(T)": [-0.5, 2.7, 5.0]}}, "B2H6": {"fastest_at_400_°C": "BH3 → BH + H2", "doubts": ["These are the rates of the route through single BH3 alone, and neither the vapour's rate nor a ceiling on it: at 300 °C it's mostly oligomers, which may decompose far faster by themselves.", "The splitting of B2H6 isn't counted as decomposition. In ωB97M-V, under 0.1% of the formula units in 10 Pa are single BH3 at 100 °C, and 12.3% at 400 °C. The total lacks their reactions with each other, and the oligomers' own channels."], "log10 of the calculated channels' forward rate per second at 200, 300 and 400 °C": {"ωB97M-V": [-31.9, -23.5, -17.6], "PBE0-D3(BJ)": [-34.6, -25.7, -19.4], "r²SCAN-D4": [-33.9, -25.1, -19.0], "ωB97M(2)": [-32.9, -24.3, -18.2], "CCSD(T)": [-30.6, -22.4, -16.6]}}}}, "simulated_growth": {"about": "Simulated every 25 °C. Growth is the metal's atoms a nm² in the last cycle, and counts from 0.15. It's unlimited, as in chemical vapour deposition, if it's over 30 or if a dose of the precursor by itself still deposits over a quarter as much after 200 to 1,900 s of it, on the shared steps, which lack any traps or routes that this cycle's add. That deposit may then still be changing, by tenfold or more. What one reactant deposits otherwise is named at about that share, and etching is a net loss of the metal. Such rates assume an endless supply of gas. Self-limited growth needn't be saturated, since the cycle may clear the residues that stop a reactant by itself. A window is where growth is self-limited, the metal's share of the deposit is within 9 at.% of the film's, the precursor doesn't go on depositing with its residues, and no foreign solid is named. One is named only if it's favoured at the end of every dose (in unlimited growth, of the precursor's), among the elements and the incomplete set of compounds, nearly all binary, that were calculated. The face also has to hold over one atom a nm² of each of its foreign elements, even if only in whole ligands, so a solid may be favoured within a window too. Of several, the one that gains most for each of its atoms is named, though another may be more stable. All four functionals put every checked deposition from a halide, a carbonyl or RuO4 too far uphill, by about half of its enthalpy's mean size, so a lack of growth, or etching, may be false even where they agree.", "doubt": "As the precursor lands, a ligand already lets go of much of its hold on the metal, so its binding includes that, and its first barriers aren't those of the whole molecule. Whether a search finds such a form is partly chance, and can make similar precursors' binding differ by over 2 eV. The precursor's carbon has no sink in the model's main runs, so any that stays shuts the face, and limits the growth by assumption. A lack of deposition by the precursor alone, or a window's upper end, is therefore no sign that it's stable. In the other limit, if its carbon can also become graphite with no barrier, which may be too easy, the precursor alone first goes on depositing at 175 °C in rev-vdW-DF2. Only bare C atoms and chains become graphite, so any other fragments can jam the face, and delay that by over 100 K.", "rev-vdW-DF2": {"outcomes": {"50 to 125 °C": "no growth of Ru, with solid BN favoured", "150 to 650 °C": "no growth of Ru, with solid B favoured"}, "°C": [100, 150, 200, 250, 300, 350, 400], "Ru in a cycle": [0, 0, 0, 0, 0, 0, 0], "Ru from the precursor alone, with no sink for its carbon": [0, 0.017, 0, 0, 0, 0, 0], "Ru from the precursor alone, if its residues can form solids, and its carbon graphite, with no barrier": [0, 0.079, 0.54, 6.2, 36, 13, 52], "C left in broken ligands by its first dose": [12, 14, 12, 13, 13, 12, 12], "at_400_°C_where_the_cycles_give_no_growth": {"left_on_each_nm2": {"B*": 25, "C2*": 6.1, "C*": 0.1}, "most_limiting_step": "None was found within a few cycles, but making C2H2* → C2H2(g) ten times faster both ways helps later. Over the last 20 of 200 more cycles the mean growth is 0.0005 with that haste, and 0.00014 without. No other step was followed so long."}}, "r²SCAN+rVV10": {"outcomes": {"50 to 175 °C": "no growth of Ru, with solid BN favoured", "200 to 650 °C": "no growth of Ru, with solid B favoured"}, "°C": [100, 150, 200, 250, 300, 350, 400], "Ru in a cycle": [0, 0, 0, 0, 0, 0, 0], "Ru from the precursor alone, with no sink for its carbon": [0, 0, 0.011, 0, 0, 0, 0], "Ru from the precursor alone, if its residues can form solids, and its carbon graphite, with no barrier": [0, 0, 0.25, 0.6, 3.6, 13, 56], "C left in broken ligands by its first dose": [12, 12, 15, 12, 13, 13, 12], "at_400_°C_where_the_cycles_give_no_growth": {"left_on_each_nm2": {"B*": 25, "C2*": 6.3, "C*": 0.054}, "most_limiting_step": "None was found within a few cycles, but making C2H2* → C2H2(g) ten times faster both ways helps later. Over the last 20 of 200 more cycles the mean growth is 0.0022 with that haste, and 7.2e-05 without. No other step was followed so long."}}, "optB88-vdW": {"outcomes": {"50 to 150 °C": "no growth of Ru, with solid BN favoured", "175 to 650 °C": "no growth of Ru, with solid B favoured"}, "°C": [100, 150, 200, 250, 300, 350, 400], "Ru in a cycle": [0, 0, 0, 0, 0, 0, 0], "Ru from the precursor alone, with no sink for its carbon": [0, 0.0065, 0, 0, 0, 0, 0], "Ru from the precursor alone, if its residues can form solids, and its carbon graphite, with no barrier": [0, 0.017, 0.71, 3.5, 60, 620, 3600], "C left in broken ligands by its first dose": [12, 15, 9.5, 13, 12, 12, 12], "at_400_°C_where_the_cycles_give_no_growth": {"left_on_each_nm2": {"B*": 25, "C2*": 6.0, "C*": 0.13}, "most_limiting_step": "None was found within a few cycles, but making C2H2* → C2H2(g) ten times faster both ways helps later. Over the last 20 of 200 more cycles the mean growth is 0.021 with that haste, and 0.00026 without. No other step was followed so long."}}, "RPBE": {"outcomes": {"50 to 75 °C": "no growth of Ru, with solid BN favoured", "100 to 650 °C": "no growth of Ru, with solid B favoured"}, "°C": [100, 150, 200, 250, 300, 350, 400], "Ru in a cycle": [0, 0, 0, 0, 0, 0, 0], "Ru from the precursor alone, with no sink for its carbon": [0, 0, 0, 0, 0, 0, 0], "Ru from the precursor alone, if its residues can form solids, and its carbon graphite, with no barrier": [0, 0, 0, 0, 0, 0, 0], "C left in broken ligands by its first dose": [3.2, 3.2, 2.6, 2.3, 1.2, 0.72, 0.45], "at_400_°C_where_the_cycles_give_no_growth": {"left_on_each_nm2": {"B*": 25, "C*": 1.0, "N*": 0.51}, "most_limiting_step": "The face is still slowly filling with C and N, of which the doses remove less than they bring."}}, "rev-vdW-DF2, if every adsorbate crowds every other": {"50 to 100 °C": "no growth of Ru, with solid Ru2B3 favoured", "125 °C": "no growth of Ru, with solid RuB2 favoured", "150 to 225 °C": "no growth of Ru, with solid Ru2B3 favoured", "250 to 300 °C": "no growth of Ru, with solid B favoured", "325 to 350 °C": "no growth of Ru, with solid Ru2B3 favoured", "375 °C": "no growth of Ru, with solid RuB2 favoured", "400 °C": "no growth of Ru, with solid Ru2B3 favoured", "425 to 550 °C": "no growth of Ru, with solid RuB2 favoured", "575 to 650 °C": "no growth of Ru, with solid B favoured"}}, "one_simulated_cycle": {"about": "Cycle 100 of rev-vdW-DF2's simulation at 400 °C, on each nm². Only the largest amounts are given.", "doses": [{"dose": "Ru(Me-amd)2(CO)2", "gases_given_off_less_taken_up": {}, "left_after_its_purge": {"B*": 25, "C2*": 6.1, "C*": 0.1}}, {"dose": "B2H6", "gases_given_off_less_taken_up": {}, "left_after_its_purge": {"B*": 25, "C2*": 6.1, "C*": 0.1}}]}, "simulated_window_up_to_400_°C": {"rev-vdW-DF2": "none", "r²SCAN+rVV10": "none", "optB88-vdW": "none", "RPBE": "none", "agreement": "No functional has one.", "rev-vdW-DF2, if every adsorbate crowds every other": "none"}}